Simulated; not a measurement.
{"formula": "Ba2PdZrO6", "space_group": "Fm-3m", "property": "large polarons", "method": {"name": "r²SCAN, by Fröhlich's model and Feynman's solution of it, from the band masses, the Born charges and the vibrations at Γ", "program": "dft", "known_error": "In our tests on six simple semiconductors and halides, the electrons' coupling lay within 20% of the value that follows from measurements in five (listed by Devreese, arXiv:cond-mat/0004497) and was half of it in CuCl (whose measured phonon we took from memory), and holes, edges of d or f bands and compounds of Pb, Bi or Po weren't tested."}, "notes": ["Masses are in electron masses, at the polar phonons' energy from each band edge, and α is the Fröhlich coupling. The model leaves out short-range forces, which can trap a carrier whatever its α.", "The remaining notes are on the crystal's structure and ground state.", "In our tests on compounds of Rh, Ir, Pd, Pt or Au with oxygen or a halogen, the gap in r²SCAN was typically 30 to 50% narrower than HSE06's, which may itself be too wide."], "caution": "Some of these results are doubtful; see the notes after them.", "values": {"electron_frohlich_coupling": 1.21, "electron_polaron_binding_meV": 82, "electron_polaron_mass_m_e": 0.58, "hole_frohlich_coupling": 3.11, "hole_polaron_binding_meV": 218, "hole_polaron_mass_m_e": 6.9, "mean_longitudinal_polar_phonon_meV": 67}, "structure": {"cell": {"a": 8.191}, "sites": [["Ba", "8c", 0.25, 0.25, 0.25], ["Pd", "4a", 0, 0, 0], ["Zr", "4b", 0.5, 0.5, 0.5], ["O", "24e", 0.2458, 0, 0]], "relaxed_in": "r²SCAN", "starting_structure": "a calculated one from the Alexandria database"}, "ground_state": {"method": "r²SCAN", "program": "dft", "energy_above_hull_meV_per_atom": 9, "magnetic_order": "none"}, "notes_on_the_results": {"notes": ["ε∞ is 6.43 and ε₀ is 24.2, and 1/ε∞ − 1/ε₀, as a mean over directions, is 0.114. The longitudinal polar modes that screen most lie between 38 and 87 meV.", "Electrons, at X: the conductivity mass is 0.43, and α uses ⟨√m⟩² = 0.53. Summed over the polar modes, α is 1.21, and with a mean phonon of 67 meV the length √(ħ/2mω) is 10.4 Å. The polaron is bound by 82.5 meV, and its mass is 0.58. With the band's anisotropy, the coupling is taken to add to the polaron's mass as α = 1.67 would in a round band. By direction and band, the masses run from about 0.26 to 2.9 or more, so one mass stands for them only roughly. At 0.77 Å⁻¹ from this edge the band is still within 0.01 eV of it, where even the heaviest fitted mass would put it 0.76 eV away. So the band is flatter along that way than the model takes it to be, or has another valley there, and these carriers' values are rough.", "Holes, at X: the conductivity mass is 3.4, and α uses ⟨√m⟩² = 3.5, over 2 bands. Summed over the polar modes, α is 3.11, and with a mean phonon of 67 meV the length √(ħ/2mω) is 4.0 Å. The polaron is bound by 218 meV, and its mass is 6.9. The bands' mixing, which is left out, would make the polaron heavier. By direction and band, the masses run from about 1.3 to 19 or more, so one mass stands for them only roughly. So heavy a carrier, with so short a length, may really be a small polaron, which this model doesn't describe.", "With so narrow a calculated gap, ε∞ and a light band's mass can be far off, and the polarons' values with them."]}, "run_times": {"this_property": ["r²SCAN DFPT Γ-point phonons, permittivity and Born charges with their ground state (10 atoms, 6×6×6 k-mesh, further k-points of its own for the field's response): 35 s on 16 vCPUs (AMD EPYC).", "r²SCAN single point with band energies (10 atoms, 4×4×4 k-mesh, bands at 56 k-points): 8 s on 4 vCPUs (AMD EPYC).", "Together these used 9.9 vCPU-minutes."]}}